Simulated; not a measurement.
{"formula": "YCuSe2", "space_group": "P3m1", "property": "refractive index and optical absorption", "method": {"name": "r²SCAN by independent particles, moved to HSE06's gap, without excitons, local fields, phonons or spin–orbit coupling", "program": "dft", "known_error": "In our tests on 54 crystals with direct gaps over 1.2 eV, it missed the refractive index measured below the gap by 3% on average, while Abbe numbers were about a quarter too high, and absorption near the edge was often only half the measured."}, "notes": ["The onsets share the error of HSE06's gap. In our tests on 80 compounds of Cu or Ag, HSE06 missed the measured gap by 0.35 eV on average, and was usually too narrow.", "The remaining notes are on the crystal's structure and ground state.", "r²SCAN puts Cu's and Ag's filled d levels too high, so such a compound's gap is typically 0.6 to 1.1 eV too narrow, and can close."], "caution": "Some of these results are doubtful; see the notes after them.", "values": {"refractive_index_at_long_wavelengths": 2.78, "electronic_permittivity": 7.75, "refractive_index_at_589_nm": 3.14, "refractive_index_at_589_nm_by_polarisation": {"across c": 3.15, "along c": 3.13}, "birefringence_at_long_wavelengths": 0.012, "birefringence_at_589_nm": 0.019, "abbe_number": null, "onset_of_direct_absorption_at_1_per_μm_eV": 2.52, "onset_above_band_gap_eV": 0.52, "onset_of_direct_absorption_at_10_per_μm_eV": 2.8, "direct_absorption_at_589_nm_per_μm": 0, "efficiency_of_an_ideal_solar_cell_0.5_μm_thick_by_direct_absorption_percent": 9.1}, "structure": {"cell": {"a": 4.08, "c": 6.404}, "sites": [["Y", "1a", 0, 0, 0], ["Cu", "1b", "1/3", "2/3", 0.3844], ["Se", "1b", "1/3", "2/3", 0.7628], ["Se", "1c", "2/3", "1/3", 0.2737]], "relaxed_in": "r²SCAN", "starting_structure": "a calculated one from the Materials Project"}, "ground_state": {"method": "r²SCAN", "program": "dft", "energy_above_hull_meV_per_atom": 12, "magnetic_order": "none"}, "notes_on_the_results": {"notes": ["Every transition is moved up by 0.71 eV, which makes the least direct gap 2.49 eV, as in HSE06. The band gap in HSE06 is 2.00 eV, and without phonons nothing is absorbed between the two.", "The transition across r²SCAN's least direct gap, at Γ, is allowed: its Kane energy 2|p|²/m is 4.72 eV, as a mean over polarisations (7.1 across c and 0.00 along c). That is summed over the 2 transitions within about 0.03 eV of the lowest.", "Some polarisation reaches 1 per μm at 2.51 eV, and at 2.72 eV all of them do, a spread of 0.22 eV. By axis, it is first reached at 2.51 eV across c and 2.72 eV along c.", "Up to 9 eV, the mean ε₂, smoothed by 0.1 eV, has peaks of 12 at 3.3 eV, 8.8 at 5.0 eV and 7.8 at 6.7 eV.", "The mean index rises by 0.5098 from 656 to 486 nm, for an Abbe number of 4.2, which doesn't count, since the crystal absorbs at or near those wavelengths.", "Sunlight (AM1.5G) offers 14.6 mA/cm² above the band gap of 2.00 eV, of which a film 500 nm thick on a mirror, with no reflection at its front, absorbs 5.9 by direct transitions. With only the radiative loss of a perfect absorber with that gap, a film's efficiency would be 9.1%. With so indirect a gap a real film also absorbs with a phonon's help, as silicon does, and could be far more efficient.", "Spin–orbit coupling, which is left out, narrows the band gap by 0.06 eV, and may move the onsets by as much.", "The remaining notes are on the crystal's structure and ground state.", "Another structure of this formula, one built by analogy with a form of CuScSe₂, in space group C2/m, lies 9 meV per atom below the crystal."]}, "run_times": {"this_property": ["HSE06 single point with band energies (4 atoms, 240 k-points, bands at 3 k-points): 22 s on 16 vCPUs (Intel Xeon).", "r²SCAN single point with independent-particle optics (4 atoms, 240 k-points, 54 bands, k·p interpolation between the k-points): 25 s on 4 vCPUs (Intel Xeon).", "r²SCAN single point with independent-particle optics (4 atoms, 240 k-points, 1 k-point for the optics, 13 empty bands): 10 s on 4 vCPUs (AMD EPYC).", "Together these used 8.2 vCPU-minutes."]}}